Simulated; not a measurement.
{"material": "amorphous Si₇₄Ba₁₇Al₉ oxynitride with 44% N", "family": "silicate glasses and oxynitrides", "design": {"base": "Si", "second": "Al", "second_percent": 9, "third": "Ba", "third_percent": 17, "fourth": null, "fourth_percent": 0, "nitrogen": 44}, "nominal_atomic_percent": {"Al": 3.65, "Ba": 6.9, "N": 26.14, "O": 33.26, "Si": 30.04}, "method": "One cell of this glass, which learned potentials quenched from the melt and DFT then relaxed. One cell's values scatter about the glass's. Springs kept the hot anions from pairing. So fast a quench leaves more disorder than a real glass has, and the composition may really crystallise or unmix. VASP then calculated the cells in r²SCAN+rVV10 at one k-point, without spin. A cell counts as relaxed if no force is over 0.15 eV/Å. A learned potential proposes how the ions follow a strain or a field, and directions in which it slides are pinned. That can leave one cell's modulus a fifth too high. The moduli are Voigt's averages, an upper bound. Neighbours are counted within 1.32 times the cation's usual distance to its three nearest anions, and their means are over the cations. The mean bond length averages each kind of bond's median. The formation energy is from the elements' crystals and molecules, whose runs had their own cutoff and k-meshes, with no correction. The electrons' responses are plain r²SCAN's. The spectrum is of independent electrons on a finer mesh, with the empty bands raised by HSE06's shift. Tauc's line is fitted where α is 30,000 to 200,000 per cm, and no gap is given where it ends well below the cells' lowest transitions. The index is at 633 nm, from ε∞ in a finite field, with that spectrum's dispersion.", "check_against_measurements": {"summary": "Against measurements on dense films and bulk glasses of oxides and oxynitrides, this method's mean error, and its root-mean-square error in a change, were: density 1% low and 5% (45 cases); Young's modulus 18% low and 21% (29 cases); index 1% high and 3% (34 cases); dielectric constant κ 3% low and 37% (76 cases); Tauc gap 13% low and 23% (31 cases, and 1 with no value). Over amorphous materials of all sorts, they were 1% high and 2% for 50 bond lengths, and 1% high and 13% for 53 coordination numbers. No formation energy or thermal conductivity was compared.", "properties": {"density": {"bar": "met", "least_change_taken_as_resolved": "12%"}, "Young's modulus": {"bar": "missed, with an error in a change of 21% (23% among films), against a bar of 11% and 64% for predicting no change", "least_change_taken_as_resolved": "26%"}, "refractive index": {"bar": "missed, with an error in a change of 4.1% among films, against a bar of 3.5% and 19% for predicting no change", "least_change_taken_as_resolved": "7%"}, "dielectric constant κ": {"bar": "missed, with an error in a change of 37% (45% among films), against a bar of 15% and 90% for predicting no change", "least_change_taken_as_resolved": "45%"}, "Tauc gap": {"bar": "missed, with an error in a change of 23%, against a bar of 9% and 39% for predicting no change", "least_change_taken_as_resolved": "26%"}, "mean bond length": {"bar": "missed, with an error in a change of 2.7% among films, against a bar of 2% and 22% for predicting no change", "least_change_taken_as_resolved": "4%"}, "mean coordination number": {"bar": "missed, with an error in a change of 13% (15% among films), against a bar of 10% and 69% for predicting no change", "least_change_taken_as_resolved": "17%"}}}, "atoms_in_the_cell": {"Al": 4, "Ba": 7, "N": 26, "O": 34, "Si": 30}, "density_g_per_cm3": 3.391, "youngs_modulus_gpa": 112.143, "mean_coordination": 4.683, "mean_bond_length_angstrom": 2.049, "formation_energy_ev_per_atom": -2.223, "static_dielectric_constant": 8.111, "refractive_index": 1.772, "tauc_gap_ev": 4.703, "bulk_modulus_gpa": 71.176, "shear_modulus_gpa": 45.314, "electronic_dielectric_constant": 3.07, "hse06_gap_between_levels_at_gamma_ev": 4.317, "failures": [], "structure_from_the_learned_potential": {"cubic_cell_side_angstrom": 11.163, "positions_angstrom": {"Al": [[8.911, 2.394, 3.152], [7.414, 4.287, 2.289], [10.4, 6.604, 5.391], [10.516, 1.271, 7.717]], "Ba": [[3.18, 10.93, 3.529], [8.519, 10.632, 4.8], [0.394, 5.133, 8.862], [4.339, 2.614, 0.847], [1.345, 8.967, 10.226], [4.818, 9.525, 6.575], [4.035, 5.069, 7.824]], "N": [[6.168, 7.036, 10.952], [1.274, 7.108, 5.101], [5.949, 0.427, 7.876], [7.671, 8.427, 3.371], [1.834, 2.012, 4.304], [0.013, 4.913, 5.63], [0.224, 10.962, 4.012], [8.97, 3.556, 1.809], [6.779, 6.814, 5.586], [5.381, 7.627, 2.774], [11.025, 0.33, 1.314], [8.693, 0.449, 7.723], [10.24, 7.388, 3.732], [5.953, 9.422, 1.092], [9.354, 7.208, 6.805], [10.051, 2.413, 4.587], [7.218, 5.504, 3.553], [2.02, 1.605, 11.091], [9.725, 9.539, 2.087], [7.186, 9.429, 9.613], [4.291, 4.945, 10.626], [4.539, 2.285, 4.272], [1.273, 8.83, 2.533], [0.788, 7.886, 7.73], [2.12, 9.674, 5.872], [1.203, 5.693, 3.1]], "O": [[0.698, 3.136, 1.786], [6.699, 4.827, 9.494], [8.665, 7.132, 9.95], [9.615, 4.949, 10.798], [10.502, 9.506, 6.138], [3.668, 7.412, 0.633], [8.046, 2.806, 10.467], [3.006, 3.832, 2.671], [7.593, 9.214, 6.942], [3.468, 0.844, 8.998], [7.4, 2.851, 7.87], [5.564, 0.266, 10.6], [8.147, 11.025, 0.286], [2.457, 6.593, 9.593], [1.942, 5.191, 0.601], [8.63, 0.771, 2.61], [8.896, 6.95, 1.383], [6.977, 1.546, 5.668], [3.397, 7.443, 6.835], [6.076, 4.057, 5.633], [10.226, 2.955, 7.266], [2.182, 3.194, 8.728], [11.072, 7.125, 10.914], [5.499, 2.538, 9.556], [6.369, 4.504, 0.959], [10.507, 2.456, 10.914], [0.252, 0.741, 6.2], [9.682, 9.304, 8.59], [5.723, 10.238, 3.89], [2.762, 4.477, 5.158], [0.688, 0.932, 8.8], [7.139, 2.857, 3.498], [6.807, 7.178, 8.206], [8.635, 4.539, 5.721]], "Si": [[10.427, 8.421, 7.415], [2.032, 1.727, 9.387], [5.077, 0.97, 9.162], [5.214, 7.791, 1.024], [0.163, 10.105, 2.487], [9.623, 6.574, 11.137], [10.045, 3.656, 5.804], [6.684, 7.053, 3.785], [0.793, 7.422, 3.366], [7.235, 1.324, 7.302], [9.31, 11.063, 1.43], [7.186, 7.692, 9.732], [6.98, 3.244, 9.366], [3.078, 3.098, 4.194], [6.723, 10.345, 10.997], [0.635, 10.353, 5.609], [1.943, 8.029, 6.462], [9.165, 8.014, 2.606], [0.569, 1.857, 0.7], [5.863, 5.339, 10.832], [1.624, 4.469, 2.007], [7.221, 5.138, 5.206], [6.208, 9.198, 2.789], [8.232, 10.044, 8.299], [6.064, 2.624, 4.763], [7.689, 7.531, 6.854], [0.33, 1.472, 4.593], [1.43, 5.381, 4.799], [9.288, 3.44, 0.197], [3.093, 6.043, 10.941]]}}, "structure_relaxed_by_dft": {"cubic_cell_side_angstrom": 11.136, "positions_angstrom": {"Al": [[8.896, 2.392, 3.142], [7.411, 4.286, 2.275], [10.377, 6.581, 5.379], [10.497, 1.262, 7.713]], "Ba": [[3.179, 10.904, 3.505], [8.504, 10.585, 4.798], [0.396, 5.12, 8.833], [4.368, 2.581, 0.858], [1.356, 8.944, 10.208], [4.814, 9.479, 6.565], [4.028, 5.015, 7.808]], "N": [[6.13, 7.036, 10.931], [1.284, 7.086, 5.091], [5.952, 0.433, 7.847], [7.642, 8.403, 3.365], [1.838, 2.005, 4.295], [0.024, 4.898, 5.638], [0.238, 10.935, 4.004], [8.964, 3.546, 1.794], [6.754, 6.801, 5.576], [5.337, 7.622, 2.782], [10.994, 0.326, 1.307], [8.689, 0.456, 7.704], [10.222, 7.379, 3.727], [5.905, 9.417, 1.092], [9.333, 7.193, 6.787], [10.028, 2.411, 4.584], [7.192, 5.495, 3.542], [2.034, 1.59, 11.068], [9.695, 9.507, 2.066], [7.151, 9.419, 9.593], [4.269, 4.924, 10.621], [4.536, 2.25, 4.241], [1.28, 8.81, 2.523], [0.789, 7.866, 7.723], [2.133, 9.645, 5.865], [1.209, 5.67, 3.096]], "O": [[0.697, 3.117, 1.781], [6.679, 4.837, 9.463], [8.638, 7.126, 9.927], [9.59, 4.942, 10.751], [10.488, 9.489, 6.134], [3.623, 7.41, 0.628], [8.03, 2.8, 10.423], [3.012, 3.818, 2.649], [7.572, 9.198, 6.929], [3.456, 0.827, 8.954], [7.389, 2.867, 7.832], [5.529, 0.282, 10.57], [8.105, 11.022, 0.292], [2.45, 6.579, 9.553], [1.908, 5.173, 0.581], [8.612, 0.767, 2.616], [8.86, 6.916, 1.387], [6.982, 1.541, 5.642], [3.398, 7.414, 6.843], [6.046, 4.04, 5.621], [10.203, 2.943, 7.263], [2.174, 3.176, 8.704], [11.046, 7.121, 10.911], [5.475, 2.551, 9.508], [6.368, 4.497, 0.946], [10.498, 2.455, 10.862], [0.264, 0.745, 6.192], [9.659, 9.287, 8.586], [5.716, 10.234, 3.894], [2.778, 4.462, 5.146], [0.692, 0.891, 8.788], [7.134, 2.866, 3.489], [6.777, 7.165, 8.191], [8.613, 4.535, 5.713]], "Si": [[10.402, 8.403, 7.412], [2.031, 1.704, 9.362], [5.062, 0.977, 9.12], [5.17, 7.782, 1.033], [0.158, 10.075, 2.48], [9.596, 6.561, 11.109], [10.023, 3.648, 5.804], [6.645, 7.037, 3.783], [0.805, 7.4, 3.359], [7.238, 1.333, 7.279], [9.283, 11.035, 1.421], [7.156, 7.684, 9.716], [6.96, 3.255, 9.326], [3.083, 3.089, 4.175], [6.687, 10.331, 10.973], [0.651, 10.33, 5.604], [1.943, 8.004, 6.459], [9.135, 7.986, 2.607], [0.574, 1.844, 0.69], [5.839, 5.336, 10.805], [1.618, 4.455, 1.995], [7.195, 5.122, 5.196], [6.183, 9.186, 2.787], [8.208, 10.032, 8.288], [6.058, 2.61, 4.743], [7.667, 7.51, 6.843], [0.332, 1.473, 4.59], [1.436, 5.362, 4.796], [9.274, 3.433, 0.183], [3.067, 6.024, 10.91]]}}, "run_times": ["melt and quench on the learned potential PET-MAD-S 1.6 (with VASP's single points, to correct its pressure), 6 runs (101 atoms): 4,839 to 8,866 s each on 4 vCPUs (AMD EPYC, Intel Xeon).", "r²SCAN+rVV10 relaxation in VASP, 6 runs (101 atoms): 271 to 1,087 s each on 16 vCPUs (AMD EPYC, Intel Xeon).", "r²SCAN response to a field in VASP, 4 runs (101 atoms): 815 to 1,899 s each on 16 vCPUs (AMD EPYC, Intel Xeon).", "r²SCAN+rVV10 force constants in VASP, 4 runs (101 atoms): 440 to 686 s each on 16 vCPUs (AMD EPYC, Intel Xeon).", "r²SCAN+rVV10 elastic constants in VASP, 6 runs (101 atoms): 675 to 1,471 s each on 16 vCPUs (AMD EPYC, Intel Xeon).", "HSE06 levels in VASP, 4 runs (101 atoms): 148 to 551 s each on 16 vCPUs (AMD EPYC, Intel Xeon).", "r²SCAN optical spectrum in VASP, 4 runs (101 atoms): 484 to 884 s each on 16 vCPUs (AMD EPYC, Intel Xeon)."]}